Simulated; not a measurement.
{"formula": "Ba2RuO4", "space_group": "I4/mmm", "property": "surface energy and work function", "of": {"face": "(1 0 1)", "termination": "half a plane of O, with Ba at 0.56 Å beneath it as cut"}, "method": {"name": "r²SCAN on a slab", "program": "dft", "known_error": "In our r²SCAN tests on four faces of Fe and Ni, work functions were 0.25 to 1.0 eV too low, and Fe's mean surface energy matched measurement; other magnets' are untested."}, "notes": ["The slab was started in the crystal's magnetic order, and no other was tried at the face.", "The surface stress is rough: in our test on one face of a metal, it went from 0.8 to 1.9 N/m with the mesh and the thickness.", "The moments are sizes, for each element's outermost atoms, however deep those lie. Each is within a sphere whose radius is about 0.4 of its atom's shortest bond, so a change in that bond at the face changes the value by that alone.", "The cut leaves half of one plane on each side, and a face that ends in a whole plane can have very different values.", "The cut breaks 28.6 Ba–O (2.79 to 2.83 Å) and 3.6 Ru–O (2.00 Å) bonds per nm², for the two new faces together.", "The slab is bare and stoichiometric. A learned potential (PET-OMat) chose its cut and starting positions, from which r²SCAN relaxed it. A reconstruction may have been missed, and no other thickness was tried.", "The remaining notes are on the crystal's structure and ground state.", "Without a U, r²SCAN can turn an insulating oxide or halide with moments into a metal.", "r²SCAN can give a metal moments that are too large, or that the real one lacks, and can choose the wrong order."], "caution": "The crystal's structure or ground state is in some doubt; see the notes after the results.", "structure": {"cell": {"a": 4.002, "c": 13.385}, "sites": [["Ba", "4e", 0, 0, 0.3549], ["Ru", "2a", 0, 0, 0], ["O", "4c", 0, 0.5, 0], ["O", "4e", 0, 0, 0.1531]], "relaxed_in": "r²SCAN", "starting_structure": "a calculated one from the Materials Project", "slab": {"atoms": 42, "thickness_A": 11.5, "surface_cell": {"a": 7.27, "b": 8.0, "gamma": 74.0}}}, "values": {"surface_energy_J_per_m2": 1.08, "work_function_eV": 2.12, "tensile_surface_stress_averaged_over_directions_N_per_m": 1.0, "outer_atoms_move_out_from_slab_middle_A": {"O": -0.01}, "moment_within_spheres_of_topmost_atoms_μB": {"Ru": 1.44}, "their_moment_within_spheres_in_the_crystal_μB": {"Ru": 1.14}}, "ground_state": {"method": "r²SCAN", "program": "dft", "energy_above_hull_meV_per_atom": 0, "magnetic_order": "ferromagnetic", "kind_of_order_is_decided_in_this_method": false}, "notes_on_the_results": {"notes": ["Another cut of this face gives 1.12 J/m², as the mean of its two sides.", "Another cut of this face gives 1.04 J/m², as the mean of its two sides.", "The remaining notes are on the crystal's structure and ground state.", "The magnetic order is undecided, since the lowest states are too close to rank with confidence.", "The ground state leaves out spin–orbit coupling, which is strong on Ru, and can change or remove the moments, and with them the order and any gap."]}, "run_times": {"this_property": ["The learned potential PET-OMat, first guess at the structure, which DFT may not use (7 atoms): 13 s on 4 vCPUs (AMD EPYC).", "The learned potential PET-OMat, screening and relaxations of candidate slabs, 3 runs (at most 96 atoms): from 69 s (1 face) to 3.6 min (13 faces) on 16 vCPUs (AMD EPYC), summing to 6.7 min.", "r²SCAN relaxation in a fixed cell (14 atoms, 81 k-points, spin-polarised, cell with vacuum, 5 steps): 22 s on 16 vCPUs (AMD EPYC).", "r²SCAN single point, 2 runs (spin-polarised): 50 s (7 atoms, 1,960 k-points) and 63 s (14 atoms, 196 k-points, cell with vacuum) on 4 vCPUs.", "r²SCAN relaxation in a fixed cell, 4 runs (spin-polarised, cell with vacuum): from 78 s (21 atoms, 45 k-points, 7 steps) to 3.5 min (42 atoms, 25 k-points, 7 steps) on 16 vCPUs (AMD EPYC), summing to 8.1 min.", "r²SCAN single point, 7 runs (spin-polarised): from 34 s (7 atoms, 2,300 k-points) to 3.2 min (42 atoms, 56 k-points, cell with vacuum) on 16 vCPUs (AMD EPYC), summing to 12 min.", "Together these used 7.5 vCPU-hours.", "These runs were for 5 cuts of its faces together."]}}